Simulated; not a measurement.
{"formula": "Tl2SrCaF6", "space_group": "P2_1/c", "property": "orbital make-up of the electronic states", "method": {"name": "r²SCAN, with Löwdin's projections of the states", "program": "our DFT code", "known_error": "In our tests on 61 crystals, our DFT code and VASP agreed within 0.05 eV on a centre and 1 point on a share nine times in ten, but another choice of orbitals often changes a share by 10 to 60% of itself, and typically moves a centre by 0.1 eV, or by 0.3 for an early metal's d and 0.7 for a metal's p."}, "notes": ["Our DFT code projects the states on free atoms' orbitals, made orthogonal by Löwdin's method, and our own script averages over energy, so counts and shares are approximate.", "A shell's centre is the mean energy of the middle 80% of its filled states, over all its element's atoms, and its marks are the means around their 10% and 90% points. Its count includes its share of the bonds, so a formally empty shell has one too.", "What a shell has below the lowest energy that is counted, as in the 2s bands of N, O and F, is left out, so its count can be short.", "Energies are from the valence-band top, and states are counted down to −12 eV, or −17 for Tl 6s. A shell may have gaps between its marks, so its centre is a mean and needn't be a level. Weight in a distant band can pull a mark far out, and the centre too.", "The shares of the highest filled and the lowest empty state are means over any states that are degenerate with them. Those within 0.3 eV can differ, since a flatter band nearby can outweigh that state.", "The rest of the states lies in shells that aren't named, such as most elements' outer s, or in no orbital, as between the atoms. Most metals' empty p shells aren't projected on, so their neighbours' counts and shares take in part of that weight.", "The empty d shells of Sr and Ca are projected on for the shares, and not for the counts.", "The d shells of Sr and Ca are wide enough to take in part of the neighbours' states, so their weight in the filled states can be too high.", "These states are calculated without spin–orbit coupling, which would split Tl 6p.", "The remaining notes are on the crystal's structure and ground state.", "Without spin–orbit coupling, the gap in r²SCAN of a halide of Tl or Pb is typically about 10% too narrow.", "With spin–orbit coupling a gap in r²SCAN is usually too narrow, so it needn't be nearer the real one than the gap without."], "values": {"filled_shells": {"Tl 6s": {"electrons_per_atom": 1.9, "centre_eV": -2.09, "lower_mark_eV": -3.9, "upper_mark_eV": -0.1}, "Tl 6p": {"electrons_per_atom": 0.4, "centre_eV": -2.32, "lower_mark_eV": -3.1, "upper_mark_eV": -1.6}, "F 2p": {"electrons_per_atom": 5.7, "centre_eV": -2.03, "lower_mark_eV": -2.9, "upper_mark_eV": -1.3}}, "shares_within_0.3_eV_of_the_valence_band_top_percent": {"F 2p": 50, "Tl 6s": 47, "Tl 6p": 1, "Sr 4d": 1, "the rest": 1}, "shares_within_0.3_eV_of_the_conduction_band_bottom_percent": {"Tl 6p": 74, "Sr 4d": 6, "F 2p": 4, "Ca 3d": 2, "the rest": 13}, "shares_of_the_highest_filled_state_percent": {"Tl 6s": 52, "F 2p": 46, "Sr 4d": 1}, "shares_of_the_lowest_empty_state_percent": {"Tl 6p": 74, "Sr 4d": 7, "Ca 3d": 3, "F 2p": 3, "the rest": 14}}, "structure": {"cell": {"a": 6.471, "b": 6.387, "c": 10.991, "beta": 124.98}, "sites": [["Tl", "4e", 0.2716, 0.0194, 0.7532], ["Sr", "2a", 0, 0, 0], ["Ca", "2d", 0.5, 0, 0.5], ["F", "4e", 0.1743, 0.0198, 0.2598], ["F", "4e", 0.3002, 0.7301, 0.0544], ["F", "4e", 0.3304, 0.2399, 0.055]], "relaxed_in": "r²SCAN", "starting_structure": "a calculated one from the Alexandria database"}, "ground_state": {"method": "r²SCAN", "program": "our DFT code", "energy_above_hull_meV_per_atom": 65, "magnetic_order": "none"}, "run_times": {"this_property": ["Our DFT code, r²SCAN single point with density of states, 2 runs (20 atoms, 48 k-points, 486-point k-mesh for the density of states): 54 to 67 s each on 16 vCPUs (Intel Xeon).", "Of these, the runs added for the analysis of the shells (methods run: r²SCAN) used 18 vCPU-minutes.", "Of these, the runs added for the analysis of the band edges (methods run: r²SCAN) used 14 vCPU-minutes.", "A calculation may also rest on runs that weren't added for it."]}}